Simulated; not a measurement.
{"formula": "Sm2S3", "space_group": "Pnma", "property": "band gap", "method": {"name": "HSE06, without phonons or spin–orbit coupling", "program": "our DFT code", "known_error": "In our tests on six semiconductors with 4f electrons in the core, HSE06's gap was narrower than the measured one, mostly an edge of absorption, by 0.35 eV on average and by up to 0.6."}, "notes": ["Real 4f levels can lie within the gap, and absorb light below it.", "The remaining notes are on the crystal's structure and ground state.", "Sm is calculated as trivalent, with its 4f electrons held in the core, so their moment and levels are left out. Its PAW file is pslibrary's, regenerated with an added f projector that was set by agreement with VASP.", "Sm's empty 4f level may really lie below the conduction band, and narrow the gap."], "caution": "The crystal's structure or ground state is in some doubt; see the notes after the results.", "values": {"band_gap_eV": 1.5, "gap_type": "direct", "valence_top_at": "Γ", "conduction_bottom_at": "Γ", "least_direct_gap_eV": 1.5}, "measured": ["Measured: band gap 1.71 eV (orthorhombic)."], "structure": {"cell": {"a": 7.426, "b": 3.986, "c": 15.479}, "sites": [["Sm", "4c", 0.143, 0.25, 0.2043], ["Sm", "4c", 0.2652, 0.25, 0.9565], ["S", "4c", 0.0099, 0.25, 0.3916], ["S", "4c", 0.1482, 0.25, 0.7813], ["S", "4c", 0.3749, 0.25, 0.5675]], "relaxed_in": "r²SCAN", "starting_structure": "a calculated one from the Materials Project"}, "ground_state": {"method": "r²SCAN", "program": "our DFT code", "energy_above_hull_meV_per_atom": 0, "band_gap_eV": 1.06, "magnetic_order_without_4f_moments": "none"}, "notes_on_the_results": {"notes": ["The remaining notes are on the crystal's structure and ground state.", "Learned potentials relaxed some other structures of this formula and put them higher, and DFT didn't calculate them, so one may still be lower."]}, "run_times": {"this_property": ["Our DFT code, HSE06 single point with band energies (20 atoms, 32 k-points, bands at 2 k-points): 2.3 min on 32 vCPUs (AMD EPYC)."]}}